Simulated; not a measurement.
{"title": "The residual resistivity of NiSi (MnP type) with In on sites of Si, 3.1 for each 100 of all its sites, which is 6% of its Si sites", "composition, at.%": {"Ni": 50.0, "Si": 46.9, "In": 3.1}, "the perfect crystal": "NiSi (MnP type), Pnma (62)", "series": ["The residual resistivity of NiSi (MnP type) with In on sites of Si", "The residual resistivity of NiSi (MnP type) with defects, about 3 for each 100 of all the crystal's sites", "The residual resistivity of silicides with In on sites of Si, about 3 for each 100 of all the crystal's sites"], "method": "The Kubo–Greenwood formula, summed by our own script on the levels and velocities of plane-wave PAW DFT in VASP 6.6.1, in r²SCAN, PBEsol and LDA, all on structures that PBEsol relaxed at 400 eV on 2×2×2 k-points. Each method has one self-consistent run on each cell, on 8 other inequivalent k-points, at 400 eV, with a Gaussian smearing of 0.1 eV and the PBE PAW datasets Si, Ni and In. These cells have no spin, since PBEsol, begun with parallel moments, had kept none over 0.15 μB by the end of its relaxation, though its iterations can lose weak ones. A periodic cell conducts perfectly by itself, so each one's conductivity, as a mean over directions, was summed with an added scattering rate η of 0.1 to 0.5 eV (a Lorentzian's half width), and fitted to 1/(ρ + aη) + cη. The result is the cells' mean ρ, and the extrapolation is our own. The atoms are at rest, so it leaves out phonons, as well as grain boundaries, surfaces, spin–orbit coupling and localisation beyond the cell.", "structures found by": "Three supercells of different shapes each had 96 Ni and 96 Si sites. In each, 6 random Si atoms were replaced by In. Each cell was shaken and relaxed on the learned potential PET-MAD, and PBEsol then relaxed its atoms and its cell. The disorder is frozen in, and wasn't annealed. We didn't calculate whether the crystal would hold so much, or would hold it in this form, so a real film may instead have other defects, clusters or a second phase.", "our tests": "We compared about 680 of our results with about 3 defects for each 100 sites, in PBEsol, with the dilute limit by another method and program, which they needn't match exactly. In hosts with ample carriers, about 530 defects with no spin gave a median of 0.99 times that limit, with four fifths between 0.78 and 1.22 times, and all between 0.3 and 2.5. Another 70 weak scatterers, whose limit is under 5 µΩ·cm, gave 0.8 to 2.3 times, and 34 that were run with spin 0.2 to 1.9. In semimetals and other hosts with few carriers, 46 gave 0.1 to 3.3 times. That leaves out the cases that we call unresolved and ten whose guests lay in another place, and no larger amount was compared. The functionals share these errors, so their spread is no bound on them.", "lab check": "This method narrowly passed its lab check on crystals. r²SCAN (or PBEsol, for three with moments) was off by a factor of 1.32 on average, where our limit for passing is 1.35, against the measured residual resistivities of 21 crystals with 2 to 26% of vacancies or solutes. It gave 0.6 to 1.3 times the measured value, but 3.5 times for one nitride whose perfect crystal is unstable. It put in the right order all ten pairs that differ only in amount, and whose measured values differ by over 20%. None had interstitials or exchanged atoms, and none was of NiAl, TiN, Ru, Mo, Rh or Ir.", "doubts": ["Some of these results are doubtful; see the notes after them."], "results": {"r²SCAN": {"the residual resistivity, in µΩ·cm": 11.7, "the same from each cell alone, µΩ·cm": [13.1, 11.8, 10.2], "the same from η of 0.2 to 0.6 eV, µΩ·cm": 14.4, "the same for the perfect crystal, which should give zero, µΩ·cm": 0.9, "states at the Fermi level, per eV and atom": 0.26, "the perfect crystal's states there": 0.26}, "PBEsol": {"the residual resistivity, in µΩ·cm": 11.5, "the same from each cell alone, µΩ·cm": [12.3, 11.7, 10.5], "the same from η of 0.2 to 0.6 eV, µΩ·cm": 14.4, "the same for the perfect crystal, which should give zero, µΩ·cm": 1.0, "states at the Fermi level, per eV and atom": 0.27, "the perfect crystal's states there": 0.27}, "LDA": {"the residual resistivity, in µΩ·cm": 11.3, "the same from each cell alone, µΩ·cm": [12.1, 11.4, 10.4], "the same from η of 0.2 to 0.6 eV, µΩ·cm": 14.2, "the same for the perfect crystal, which should give zero, µΩ·cm": 0.9, "states at the Fermi level, per eV and atom": 0.27, "the perfect crystal's states there": 0.27}}, "the methods' range, as % of their mean": 3, "the resistivity over the number of defects for each 100 of all the sites, µΩ·cm": {"r²SCAN": 3.7, "PBEsol": 3.7, "LDA": 3.6}, "each element's rough share of the states at the Fermi level within the atoms' spheres, in r²SCAN, %": {"Ni": 80, "Si": 18, "In": 2}, "the relaxed cells, in PBEsol": {"density, g/cm³": 6.33, "the perfect crystal's density, g/cm³": 6.09, "swelling over the perfect crystal with as many sites, % by volume (unsure by 0.5 points or more)": 2.2, "the largest principal strain of any cell against the perfect crystal, at equal volumes, % (unsure by up to 2 points)": 1.3, "rms move of the atoms from their sites, Å": 0.1, "shortest and typical distance from an atom of the first element to the nearest of the second, Å": {"In–In": [2.87, 4.57], "In–Si": [2.68, 2.8], "In–Ni": [2.4, 2.47], "Si–Si": [2.54, 2.65], "Si–Ni": [2.19, 2.27], "Ni–Ni": [2.47, 2.62]}}, "the first cell": {"vectors, Å": [[-0.006, 6.609, -11.259], [-10.43, -6.612, -5.636], [-10.421, 6.609, 5.623]], "atoms, Å": [["Si", -14.71, 0.83, -5.17], ["Si", -13.99, 2.48, -2.39], ["Si", -11.32, 2.46, -0.54], ["Si", -12.1, 0.83, -3.29], ["Si", -14.67, 0.87, 0.42], ["Si", -13.94, 9.05, -8.03], ["Si", -11.37, 9.07, -6.12], ["Si", -12.04, 7.4, -8.88], ["Si", -14.7, 4.1, -10.81], ["Si", -13.92, 5.79, -7.96], ["Si", -11.42, 5.81, -6.04], ["Si", -12.13, 4.13, -8.91], ["Si", -14.68, 4.12, -5.13], ["Si", -13.99, 5.76, -2.36], ["Si", -11.41, 5.84, -0.41], ["Si", -12.07, 4.12, -3.37], ["Si", -3.55, -0.79, -2.32], ["Si", -11.37, 12.4, -6.13], ["Si", -12.07, 4.14, 2.29], ["Si", -14.7, 7.43, -5.15], ["Si", -3.55, 2.48, -7.99], ["Si", -11.38, 9.05, -0.42], ["Si", -12.11, 7.42, -3.25], ["Si", -9.53, -2.41, -5.21], ["Si", -8.74, -0.84, -2.37], ["Si", -6.1, 5.69, -11.69], ["Si", -6.84, -2.51, -3.27], ["Si", -9.52, 0.86, -10.77], ["Si", -6.16, 2.48, -6.12], ["Si", -6.85, 0.83, -8.95], ["Si", -9.45, 0.8, -5.21], ["Si", -6.19, 2.53, -0.45], ["Si", -6.89, 0.82, -3.25], ["Si", -9.45, 0.77, 0.44], ["Si", -8.81, 9.07, -8.01], ["Si", -6.18, 9.02, -6.09], ["Si", -9.54, 4.04, -10.86], ["Si", -8.79, 5.71, -8.02], ["Si", -6.09, 5.87, -6.07], ["Si", -6.81, 4.16, -8.87], ["Si", -9.45, 4.15, -5.19], ["Si", -8.76, 5.82, -2.4], ["Si", -6.1, 5.84, -0.42], ["Si", -6.84, 4.19, -3.31], ["Si", -9.52, 4.23, 0.42], ["Si", -8.75, 5.78, 3.32], ["Si", -16.63, 5.77, -11.7], ["Si", -6.89, 4.12, 2.37], ["Si", -9.54, 7.38, -5.2], ["Si", -8.79, 9.03, -2.34], ["Si", -16.6, 2.51, -6.1], ["Si", -6.86, 7.46, -3.24], ["Si", -9.48, 7.44, 0.47], ["Si", -19.18, 2.52, -2.36], ["Si", -16.62, 2.49, -0.46], ["Si", -17.32, 0.83, -3.25], ["Si", -9.54, 10.64, -5.2], ["Si", -19.34, 5.75, -7.92], ["Si", -16.62, 5.79, -6.08], ["Si", -4.3, 0.83, -5.18], ["Si", -3.58, 2.47, -2.34], ["Si", -11.38, -4.1, -6.1], ["Si", -1.64, 0.91, -3.17], ["Si", -4.26, 0.84, 0.52], ["Si", -13.95, 2.5, -13.62], ["Si", -11.42, 2.51, -11.77], ["Si", -12.08, 0.84, -14.58], ["Si", -4.21, 4.06, -10.87], ["Si", -3.49, 5.76, -7.98], ["Si", -11.37, -0.85, -11.74], ["Si", -1.66, 4.1, -8.9], ["Si", -4.27, 4.12, -5.15], ["Si", -13.98, -0.83, -8.0], ["Si", -11.42, -0.86, -6.04], ["Si", -12.11, -2.5, -8.91], ["Si", -14.68, -2.43, -5.22], ["Si", -14.0, -0.82, -2.35], ["Si", -11.4, 5.75, -11.69], ["Si", -12.12, -2.44, -3.27], ["Si", -14.62, 0.79, -10.83], ["Si", -13.97, 2.49, -7.97], ["Si", -11.39, 2.46, -6.18], ["Si", -12.14, 0.8, -8.92], ["Si", -9.53, -5.71, -5.17], ["Si", -8.83, 2.52, -13.61], ["Si", -6.14, 2.44, -11.76], ["Si", -9.52, -2.49, -10.78], ["Si", -8.77, -0.8, -8.04], ["Si", -6.12, -0.85, -6.07], ["Si", -17.33, 4.13, -3.32], ["Ni", -15.61, 0.83, -1.76], ["Ni", -13.07, 2.45, -4.61], ["Ni", -10.54, 2.45, -4.03], ["Ni", -13.0, 0.84, -1.1], ["Ni", -15.51, 7.38, -7.31], ["Ni", -12.93, 2.34, 1.06], ["Ni", -10.45, 2.48, 1.69], ["Ni", -12.97, 7.45, -6.67], ["Ni", -15.5, 4.17, -7.28], ["Ni", -13.05, 5.8, -10.19], ["Ni", -10.49, 5.74, -9.52], ["Ni", -13.0, 4.12, -6.67], ["Ni", -15.64, 4.11, -1.84], ["Ni", -13.11, 5.8, -4.56], ["Ni", -10.49, 5.79, -3.87], ["Ni", -12.88, 4.1, -1.23], ["Ni", -5.13, 4.09, -13.05], ["Ni", -12.99, 5.99, 1.15], ["Ni", -10.46, 5.83, 1.8], ["Ni", -12.96, 10.72, -6.75], ["Ni", -5.16, 0.83, -7.39], ["Ni", -13.06, 9.06, -4.58], ["Ni", -10.5, 9.03, -3.88], ["Ni", -13.01, 7.45, -1.06], ["Ni", -10.42, 4.17, -13.04], ["Ni", -7.85, -0.88, -4.55], ["Ni", -5.31, -0.69, -3.79], ["Ni", -7.77, 4.11, -12.36], ["Ni", -10.5, 0.67, -7.38], ["Ni", -7.8, 2.54, -10.25], ["Ni", -5.24, 2.51, -9.51], ["Ni", -7.69, 0.65, -6.64], ["Ni", -10.46, 0.66, -1.74], ["Ni", -7.82, 2.49, -4.64], ["Ni", -5.27, 2.47, -3.87], ["Ni", -7.67, 0.66, -0.96], ["Ni", -10.38, 7.39, -7.39], ["Ni", -7.96, 2.65, 0.95], ["Ni", -5.16, 2.63, 1.72], ["Ni", -7.84, 7.37, -6.69], ["Ni", -10.51, 4.26, -7.35], ["Ni", -7.95, 5.54, -10.28], ["Ni", -5.1, 5.62, -9.54], ["Ni", -7.66, 4.32, -6.6], ["Ni", -10.46, 4.31, -1.74], ["Ni", -7.84, 5.86, -4.56], ["Ni", -5.23, 5.82, -3.87], ["Ni", -7.71, 4.36, -1.02], ["Ni", -10.4, 10.73, -7.41], ["Ni", -7.85, 5.81, 1.11], ["Ni", -15.69, -0.83, -3.86], ["Ni", -7.8, 10.66, -6.71], ["Ni", -10.4, 7.42, -1.74], ["Ni", -7.95, 8.91, -4.64], ["Ni", -15.59, 2.35, -9.54], ["Ni", -7.77, 7.41, -1.04], ["Ni", -10.36, 7.47, 3.9], ["Ni", -18.3, 2.45, -4.57], ["Ni", -15.7, 2.46, -3.88], ["Ni", -18.23, 0.87, -1.07], ["Ni", -10.41, 10.67, -1.74], ["Ni", -18.57, 5.75, -10.47], ["Ni", -15.46, 5.81, -9.58], ["Ni", -18.28, 4.11, -6.63], ["Ni", -5.18, 0.85, -1.69], ["Ni", -2.67, 2.45, -4.55], ["Ni", -10.46, -4.13, -9.48], ["Ni", -2.58, 0.85, -1.01], ["Ni", -5.03, 7.45, -7.34], ["Ni", -13.06, -4.1, -4.57], ["Ni", -10.5, -4.07, -3.89], ["Ni", -12.95, 0.82, -12.36], ["Ni", -5.13, 4.15, -7.35], ["Ni", -2.61, 5.76, -10.21], ["Ni", -10.53, -0.85, -15.17], ["Ni", -2.56, 4.09, -6.68], ["Ni", -5.17, 4.15, -1.77], ["Ni", -13.07, -0.87, -10.22], ["Ni", -10.5, -0.83, -9.53], ["Ni", -13.0, -2.47, -6.71], ["Ni", -15.62, 4.11, -13.0], ["Ni", -13.11, -0.81, -4.57], ["Ni", -10.48, -0.81, -3.88], ["Ni", -13.02, 4.15, -12.33], ["Ni", -15.58, 0.85, -7.38], ["Ni", -13.09, 2.48, -10.2], ["Ni", -10.61, 2.47, -9.59], ["Ni", -13.02, 0.81, -6.71], ["Ni", -10.43, 0.85, -13.02], ["Ni", -7.96, -3.97, -4.64], ["Ni", -15.66, 2.41, 1.8], ["Ni", -7.87, 0.84, -12.26], ["Ni", -10.41, -2.44, -7.4], ["Ni", -7.9, -0.82, -10.21], ["Ni", -15.69, 5.79, -3.87], ["Ni", -7.79, -2.41, -6.73], ["In", -14.56, 4.15, 0.53], ["In", -8.83, 2.49, -7.87], ["In", -8.82, 2.49, -2.23], ["In", -6.81, 7.41, -9.07], ["In", -17.27, 4.16, -9.03], ["In", -17.36, 7.33, -9.01]]}, "notes_on_the_results": {"doubts": ["In r²SCAN, PBEsol and LDA a higher range of η moves the value by over 20%."]}, "run_times": ["relaxations with the learned potential PET-MAD, and not DFT, 4 runs (192 atoms): 35 to 584 s each on 4 vCPUs (AMD EPYC, Intel Xeon).", "PBEsol test for moments, in VASP, 4 runs (192 atoms): 892 to 2,210 s each on 32 vCPUs (AMD EPYC, Intel Xeon).", "PBEsol relaxation, in VASP, 4 runs (192 atoms): 1,299 to 2,475 s each on 32 vCPUs (AMD EPYC).", "r²SCAN single point with optical matrix elements, in VASP, 6 runs (192 atoms): 1,381 to 3,245 s each on 32 vCPUs (AMD EPYC, Intel Xeon).", "PBEsol single point with optical matrix elements, in VASP, 6 runs (192 atoms): 1,241 to 2,351 s each on 32 vCPUs (AMD EPYC).", "LDA single point with optical matrix elements, in VASP, 6 runs (192 atoms): 884 to 2,663 s each on 32 vCPUs (AMD EPYC, Intel Xeon)."]}